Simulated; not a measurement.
{"formula": "NiP2O6", "space_group": "C2/c", "property": "electric field gradients and quadrupole couplings", "method": {"name": "r²SCAN+U (U = 2.4 eV on Ni)", "program": "our DFT code", "known_error": "In our tests on 74 crystals, none a known magnet or with a U, 83 quadrupole couplings lay typically 10% from the measured ones, but small ones can be far off, and in four salts with nearly degenerate d orbitals Fe's Mössbauer splittings were mostly 1.6 to 3 times too large."}, "notes": ["The gradients are for atoms at rest. Vzz is the tensor's principal value of largest size. A coupling is the size of eQVzz/h, for the isotope's tabulated quadrupole moment Q (Stone, IAEA, INDC(NDS)-0833, 2021). A site's number counts its element's sites in the structure's order.", "The gradients are those of the magnetic state, whose order, uneven filling of the orbitals or slight distortion can give a site a gradient or an asymmetry that the structure's symmetry forbids. Where it makes a site's atoms differ, the largest is given. An NQR line leaves out the hyperfine field of that order, which would split it.", "The remaining notes are on the crystal's structure and ground state.", "In our tests on oxides of divalent Mn or Ni, the gap in r²SCAN with a U was mostly too narrow, by up to 1.8 eV.", "r²SCAN+U can choose the wrong magnetic order, or give one to a crystal that really has none."], "caution": "Some of these results are doubtful; see the notes after them.", "structure": {"cell": {"a": 11.643, "b": 8.23, "c": 9.891, "beta": 118.56}, "sites": [["Ni", "4c", 0.25, 0.25, 0], ["Ni", "4e", 0, 0.5569, 0.25], ["P", "8f", 0.0104, 0.2392, 0.4773], ["P", "8f", 0.1974, 0.0081, 0.6977], ["O", "8f", 0.0334, 0.3826, 0.4057], ["O", "8f", 0.0485, 0.2576, 0.9164], ["O", "8f", 0.0753, 0.1089, 0.1522], ["O", "8f", 0.146, 0.1451, 0.5674], ["O", "8f", 0.2002, 0.4158, 0.823], ["O", "8f", 0.2346, 0.0755, 0.8505]], "relaxed_in": "r²SCAN+U (U = 2.4 eV on Ni)", "starting_structure": "a calculated one from the Materials Project"}, "values": {"sites": {"Ni1": {"Vzz_1e21_V_per_m2": -2.65, "asymmetry": 0.28, "isotope": "61Ni", "quadrupole_coupling_size_MHz": 10.4, "highest_NQR_line_MHz": 5.26}, "Ni2": {"Vzz_1e21_V_per_m2": 1.89, "asymmetry": 0.09, "isotope": "61Ni", "quadrupole_coupling_size_MHz": 7.39, "highest_NQR_line_MHz": 3.7}, "P1": {"Vzz_1e21_V_per_m2": -7.12, "asymmetry": 0.59}, "P2": {"Vzz_1e21_V_per_m2": -6.93, "asymmetry": 0.67}, "O1": {"Vzz_1e21_V_per_m2": 10.1, "asymmetry": 0.12, "Vzz_axis": "towards a neighbouring P", "isotope": "17O", "quadrupole_coupling_size_MHz": 6.27, "highest_NQR_line_MHz": 1.87}, "O2": {"Vzz_1e21_V_per_m2": 8.71, "asymmetry": 0.68, "Vzz_axis": "towards a neighbouring P", "isotope": "17O", "quadrupole_coupling_size_MHz": 5.39, "highest_NQR_line_MHz": 1.5}, "O3": {"Vzz_1e21_V_per_m2": 14.2, "asymmetry": 0.21, "Vzz_axis": "at 20° to its shortest bond (to P)", "isotope": "17O", "quadrupole_coupling_size_MHz": 8.76, "highest_NQR_line_MHz": 2.6}, "O4": {"Vzz_1e21_V_per_m2": 13.7, "asymmetry": 0.37, "Vzz_axis": "at 23° to its shortest bond (to P)", "isotope": "17O", "quadrupole_coupling_size_MHz": 8.45, "highest_NQR_line_MHz": 2.47}, "O5": {"Vzz_1e21_V_per_m2": 9.19, "asymmetry": 0.7, "Vzz_axis": "towards a neighbouring P", "isotope": "17O", "quadrupole_coupling_size_MHz": 5.69, "highest_NQR_line_MHz": 1.58}, "O6": {"Vzz_1e21_V_per_m2": 9.83, "asymmetry": 0.08, "Vzz_axis": "towards a neighbouring P", "isotope": "17O", "quadrupole_coupling_size_MHz": 6.09, "highest_NQR_line_MHz": 1.82}}}, "ground_state": {"method": "r²SCAN+U", "program": "our DFT code", "energy_above_hull_meV_per_atom": 0, "magnetic_order": "antiferromagnetic"}, "notes_on_the_results": {"notes": ["By Löwdin's projections, O1's p orbital along the axis of Vzz holds 1.58 electrons, and the two across it 1.78 each on average; O3's p orbital along the axis of Vzz holds 1.48 electrons, and the two across it 1.82 each on average; O4's p orbital along the axis of Vzz holds 1.47 electrons, and the two across it 1.81 each on average. These counts move charge from anions to cations, so they compare only between sites with like neighbours, and to about 0.03 electron. In our tests such counts followed large changes of a gradient, but not always those of about 10%.", "The gradient at Ni1 and Ni2 is less sure than the known error says. In our repeats of gradients over 0.3 × 10²¹ V/m² that passed our other checks, our DFT code's and VASP's sizes differed by over a quarter at 17 of 48 sites of Ni and 12 of 44 of Ir, against 4% of all others."]}, "run_times": {"this_property": ["Our DFT code, r²SCAN+U single point with electric field gradients (72 atoms, 60 k-points, spin-polarised): 2.2 min on 16 vCPUs (AMD EPYC).", "Our DFT code, r²SCAN+U single point (72 atoms, 60 k-points, spin-polarised): 4.0 min on 16 vCPUs (AMD EPYC).", "Together these used 99 vCPU-minutes."]}}